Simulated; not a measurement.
{"formula": "CaYPd4Sn2", "space_group": "P-6m2", "property": "Mössbauer parameters", "of": {"nucleus": "119Sn"}, "method": {"name": "r²SCAN", "program": "dft", "known_error": "In our tests its isomer shifts missed 27 measured ones by 0.12 mm/s on average, and its splittings were typically a quarter off, and too large for tin(II)."}, "notes": ["The parameters are for atoms at rest. Velocities are for the γ ray of 23.87 keV. The splitting has the sign of eQVzz, for the excited level's tabulated quadrupole moment Q of −132 mb (Stone, IAEA, INDC(NDS)-0833, 2021).", "The isomer shift is against CaSnO₃ or SnO₂, from the density at the nucleus by a straight line that is fitted to the measured shifts of 27 sites. How well it ranks similar crystals hasn't been tested.", "Spin–orbit coupling is left out, which can move the gradients at and beside Sn. In our tests it moved some heavy elements' by next to nothing, and Bi's in Bi₂Se₃ by over half."], "values": {"sites": {"Sn": {"isomer_shift_mm_per_s": 1.68, "quadrupole_splitting_mm_per_s": -1.51, "Vzz_1e21_V_per_m2": 18.2, "asymmetry": 0, "Vzz_axis": "along c"}}}, "structure": {"cell": {"a": 4.566, "c": 9.05}, "sites": [["Ca", "1a", 0, 0, 0], ["Y", "1d", "1/3", "2/3", 0.5], ["Pd", "2g", 0, 0, 0.3354], ["Pd", "2h", "1/3", "2/3", 0.1772], ["Sn", "2i", "2/3", "1/3", 0.2502]], "relaxed_in": "r²SCAN", "starting_structure": "a calculated one from the Open Quantum Materials Database"}, "ground_state": {"method": "r²SCAN", "program": "dft", "energy_above_hull_meV_per_atom": 11, "magnetic_order": "none"}, "notes_on_the_results": {"notes": ["By Löwdin's projections, Sn's valence shell holds 1.38 s and 2.96 p electrons, of which the p orbital along the axis of Vzz holds 0.89 electrons, and the two across it 1.03 each on average. These counts move charge from anions to cations, so they compare only between sites with like neighbours, and to about 0.03 electron. In our tests an imbalance of under 0.2 electron followed the gradient poorly. In a few test crystals an s electron was worth about +3.6 mm/s of shift, and a p electron −0.4."]}, "run_times": {"this_property": ["r²SCAN single point with electric field gradients (8 atoms, 2,916 k-points): 22 s on 16 vCPUs (AMD EPYC).", "r²SCAN single point with electric field gradients (8 atoms, 1,372 k-points): 34 s on 4 vCPUs (AMD EPYC).", "r²SCAN single point (8 atoms, 726 k-points): 35 s on 4 vCPUs (AMD EPYC).", "Together these used 10 vCPU-minutes."]}}